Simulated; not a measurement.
{"material": "amorphous SiO₂/largely crystalline HfO₂ with an oxide layer of 50% Al and 50% Hg", "family": "dipole layers between amorphous silica and largely crystalline hafnia", "design": {"dopant": "Hg", "codopant": "Al", "share": 50}, "added_cations_1e14_per_cm2": {"Al": 3.63, "Hg": 3.63}, "method": "Learned potentials made this structure. NEP89 quenched the two films, and PET-MAD relaxed them, and then, with every mass set to 25 u, melted the middle of the stack at 5000 K, held it at 3200 K for 4.5 ps, cooled it to 1400 K in 9 ps and then to 100 K, and relaxed it. r²SCAN at 500 eV (PAW, Γ point, dipole correction) then relaxed it for up to 12 steps, towards 0.12 eV/Å. Atoms tagged 0 stayed where the potentials put them, and those tagged 2 moved as one body. The undoped stacks' and crystalline oxides' values were calculated beforehand in the DFT code, with the same PAW files. A threshold shift is the vacuum step of a blank, which is the same stack with a layer of HfO₂, less this stack's.", "check_against_measurements": "This method missed its check: for six elements, differences between mean shifts were 0.32 V off, where 0.25 was allowed and predicting no change gives 0.44. That supports a large change's direction, and not its size. The other quantities are unchecked. Measured with Al alone, in other stacks: +40 mV for each 10¹⁴/cm² (Suarez-Segovia et al., IEEE Electron Device Letters), and +0.12 V for 0.56 nm of its oxide (Zheng et al., IEEE Transactions on Electron Devices, 2022). No measured shift was compared for Hg.", "limits": "There is no silicon channel, gate metal or fixed charge, and the layer was put at the interface by hand. The potentials have no explicit long-range electrostatics. PET-MAD's energies favour large dipoles more than r²SCAN's do, so it probably exaggerates differences between layers. The slab's free faces can set its gap. The melt's height is fixed by an assumed volume for each oxide, which the added thickness mostly repeats.", "note": "This is one small glass. Its step scatters from glass to glass by 0.6 to 1.2 V, depending on the layer, so only the mean of many is a prediction. A state's shares are as the DFT code divides it among the atoms, and another division would give other shares.", "zero_of_the_shifts": "The blank only adds HfO₂ to HfO₂, which should shift nothing, yet its vacuum step lies 0.26 ± 0.05 V from that of the stack with no layer, for an unknown cause. So the zero of these shifts is unsure by about that much, and those from the blank were mostly more negative than the measured ones.", "threshold_shift_of_all_cells_V": {"mean": -0.323, "standard_error": 0.075, "cells": 103, "mean_from_the_stack_with_no_layer": -0.052}, "r2SCAN": {"vacuum_step_hafnia_less_silica_eV": -1.683, "slab_gap_eV": 0.908, "highest_filled_state_shares": {"Si": 0.03, "O": 0.95, "Hf": 0.0, "Hg": 0.0, "Al": 0.02}, "lowest_empty_state_shares": {"Si": 0.01, "O": 0.46, "Hf": 0.03, "Hg": 0.49, "Al": 0.01}, "threshold_shift_V": 0.832, "largest_force_left_eV_per_angstrom": 1.548, "dopants": {"Al": {"effective_coordination_number": 4.44, "oxygen_bond_angstrom": 1.804, "share_of_its_oxygens_on_Si": 0.22, "share_of_its_oxygens_on_Hf": 0.72}, "Hg": {"effective_coordination_number": 2.31, "oxygen_bond_angstrom": 2.084, "share_of_its_oxygens_on_Si": 0.44, "share_of_its_oxygens_on_Hf": 0.56}}, "Si_O_Si_bridges": 43, "oxygens_on_one_Si": 10, "O_O_bonds": 0}, "structure_from_the_learned_potentials": {"cell_angstrom": [10.5, 10.5, 29.0], "elements": "Si O Si O O O O O O Si O O O O Si Si O Si O Si O O O O Si O Si Si O O Si O O Si Si Si O O O Si O Si O O O Si Si Si Si O O O O O O O O O O O Si Si O O Si O O Si O O O O O O O Hf Hf O O Hf O O O Hf O O Hf O Hf O O Hf O Hf O O Hf Hf O O Hf O O Hf O O O O Hf Hf Hf O O O O O Hf O Hf O O O O O O O O Hf Hf O O O Hf Hf Hf O O O O O O Hf Hf O O Hg Hg O O Al Al Al Al Hg O Hg O O O O O O", "tags": "000101000011010100011110011110011111011001010010000110010001110111100011112121111121212121212111112212112121222211122122222112111221221212221222111111111111111111", "positions_angstrom": [[9.522, 5.212, 6.555], [1.116, 10.161, 7.766], [8.882, 2.516, 6.548], [2.119, 9.602, 11.237], [2.77, 6.05, 5.723], [8.231, 5.058, 12.933], [8.828, 3.955, 5.771], [6.67, 3.954, 9.121], [2.35, 8.626, 5.84], [1.227, 9.735, 6.176], [2.464, 6.614, 11.883], [0.057, 5.555, 12.06], [7.623, 1.512, 6.281], [4.271, 8.402, 10.089], [9.323, 7.994, 6.495], [3.347, 4.451, 9.309], [2.025, 3.406, 5.46], [4.542, 7.228, 9.006], [2.175, 1.933, 7.511], [3.538, 9.824, 10.462], [6.093, 2.234, 11.038], [1.039, 1.765, 9.869], [2.704, 2.381, 12.095], [5.944, 7.46, 8.187], [6.15, 8.318, 6.807], [4.687, 0.028, 11.353], [0.904, 6.847, 11.608], [9.51, 7.335, 9.532], [3.086, 0.252, 9.222], [8.635, 5.38, 7.923], [1.447, 2.0, 6.054], [7.36, 0.048, 10.85], [6.713, 6.369, 14.74], [0.566, 9.683, 11.727], [9.095, 5.1, 11.532], [1.53, 2.84, 11.039], [1.71, 0.561, 5.333], [4.228, 3.131, 9.519], [6.464, 0.7, 13.214], [3.375, 7.465, 6.291], [9.518, 6.581, 5.712], [8.171, 5.755, 14.448], [7.717, 8.217, 6.387], [4.272, 5.765, 9.648], [3.365, 7.484, 7.916], [2.111, 4.739, 6.436], [1.165, 10.499, 14.568], [8.258, 4.146, 8.898], [6.875, 0.624, 7.447], [3.033, 4.495, 7.732], [9.944, 7.774, 8.001], [10.004, 10.221, 10.568], [0.378, 3.011, 12.177], [5.924, 9.937, 6.899], [8.842, 2.826, 8.146], [8.4, 8.456, 9.828], [4.935, 7.755, 5.836], [0.576, 4.932, 6.935], [10.242, 9.147, 5.806], [0.553, 7.147, 10.037], [8.499, 10.036, 9.87], [5.754, 2.69, 9.54], [5.98, 1.523, 8.44], [8.665, 6.25, 10.434], [6.129, 0.726, 11.657], [8.918, 3.909, 10.41], [0.242, 8.183, 12.285], [1.67, 0.915, 8.663], [10.326, 1.927, 6.176], [8.086, 10.448, 8.292], [2.011, 4.191, 10.193], [0.201, 9.782, 15.655], [4.77, 9.0, 19.556], [2.577, 9.702, 14.718], [1.351, 4.695, 23.663], [1.258, 10.252, 18.304], [8.356, 6.14, 22.132], [9.988, 0.91, 18.194], [8.341, 6.348, 19.828], [10.102, 7.64, 19.529], [7.687, 9.061, 15.545], [7.987, 7.081, 17.213], [6.599, 2.304, 21.657], [8.48, 5.156, 18.011], [1.345, 2.251, 23.6], [1.31, 3.625, 19.93], [3.1, 3.547, 23.239], [2.505, 3.407, 17.728], [6.601, 3.554, 23.243], [8.492, 8.864, 20.036], [4.854, 9.945, 23.659], [10.011, 2.478, 19.49], [10.098, 7.547, 21.642], [3.15, 7.703, 19.408], [8.305, 1.127, 20.011], [1.37, 8.879, 19.748], [5.154, 0.104, 18.226], [6.243, 7.796, 16.104], [6.604, 10.274, 21.846], [8.357, 9.952, 23.657], [6.444, 2.834, 19.472], [3.104, 5.018, 21.847], [6.501, 4.612, 18.169], [6.642, 7.922, 19.501], [10.101, 10.273, 21.836], [4.211, 7.46, 15.324], [3.099, 2.297, 21.651], [1.359, 6.374, 20.025], [4.854, 0.888, 22.137], [10.104, 8.801, 23.225], [1.352, 0.885, 22.124], [10.093, 2.301, 21.645], [4.976, 9.601, 16.457], [3.214, 5.97, 18.255], [4.585, 3.798, 19.484], [8.352, 2.259, 23.609], [4.854, 6.136, 22.136], [10.156, 3.848, 17.895], [3.106, 8.799, 23.229], [6.614, 7.552, 21.651], [3.108, 7.545, 21.647], [3.106, 10.27, 21.839], [4.848, 4.697, 23.667], [0.509, 0.061, 13.066], [4.948, 6.46, 20.103], [1.354, 7.504, 23.595], [4.848, 1.268, 20.023], [1.388, 4.967, 18.459], [9.34, 8.291, 16.066], [8.364, 7.508, 23.608], [6.603, 5.024, 21.854], [6.982, 9.634, 18.313], [8.352, 0.892, 22.131], [1.353, 6.131, 22.129], [3.039, 2.388, 19.474], [4.847, 2.254, 23.613], [8.343, 3.655, 19.564], [4.859, 7.505, 23.606], [8.353, 4.702, 23.664], [10.103, 5.018, 21.843], [1.348, 1.08, 19.954], [6.609, 8.802, 23.235], [10.1, 3.548, 23.235], [1.355, 9.945, 23.65], [3.1, 0.783, 18.076], [3.52, 2.767, 16.002], [0.04, 4.316, 15.254], [6.252, 1.725, 17.888], [8.53, 4.659, 15.696], [8.615, 10.251, 18.863], [4.939, 5.425, 18.624], [3.422, 8.905, 16.008], [1.606, 2.728, 13.468], [3.353, 6.941, 13.604], [5.582, 7.069, 17.873], [5.168, 1.663, 14.438], [9.38, 6.844, 14.67], [1.406, 1.586, 14.813], [10.383, 6.345, 17.916], [1.892, 4.156, 14.512], [2.558, 8.692, 17.55], [9.91, 9.02, 18.004]]}, "structure_after_r2SCAN": {"cell_angstrom": [10.5, 10.5, 29.0], "elements": "Si O Si O O O O O O Si O O O O Si Si O Si O Si O O O O Si O Si Si O O Si O O Si Si Si O O O Si O Si O O O Si Si Si Si O O O O O O O O O O O Si Si O O Si O O Si O O O O O O O Hf Hf O O Hf O O O Hf O O Hf O Hf O O Hf O Hf O O Hf Hf O O Hf O O Hf O O O O Hf Hf Hf O O O O O Hf O Hf O O O O O O O O Hf Hf O O O Hf Hf Hf O O O O O O Hf Hf O O Hg Hg O O Al Al Al Al Hg O Hg O O O O O O", "tags": "000101000011010100011110011110011111011001010010000110010001110111100011112121111121212121212111112212112121222211122122222112111221221212221222111111111111111111", "positions_angstrom": [[9.522, 5.212, 6.555], [1.116, 10.161, 7.766], [8.882, 2.516, 6.548], [2.114, 9.619, 11.272], [2.77, 6.05, 5.723], [8.079, 5.006, 12.751], [8.828, 3.955, 5.771], [6.67, 3.954, 9.121], [2.35, 8.626, 5.84], [1.227, 9.735, 6.176], [2.397, 6.518, 11.688], [-0.045, 5.557, 12.06], [7.623, 1.512, 6.281], [4.275, 8.429, 10.088], [9.323, 7.994, 6.495], [3.336, 4.472, 9.294], [2.025, 3.406, 5.46], [4.542, 7.228, 9.006], [2.175, 1.933, 7.511], [3.547, 9.839, 10.498], [6.068, 2.285, 11.025], [0.935, 1.756, 9.808], [2.668, 2.353, 11.911], [5.944, 7.46, 8.187], [6.15, 8.318, 6.807], [4.688, 0.041, 11.442], [0.83, 6.816, 11.547], [9.413, 7.33, 9.48], [3.085, 0.296, 9.284], [8.635, 5.38, 7.923], [1.447, 2.0, 6.054], [7.36, 0.081, 10.915], [6.55, 6.447, 14.389], [0.531, 9.651, 11.646], [9.034, 5.089, 11.432], [1.467, 2.853, 10.898], [1.71, 0.561, 5.333], [4.204, 3.147, 9.515], [6.522, 0.969, 13.249], [3.375, 7.465, 6.291], [9.518, 6.581, 5.712], [8.008, 5.819, 14.167], [7.717, 8.217, 6.387], [4.27, 5.772, 9.662], [3.365, 7.484, 7.916], [2.111, 4.739, 6.436], [1.122, 10.394, 14.365], [8.258, 4.146, 8.898], [6.875, 0.624, 7.447], [3.033, 4.495, 7.732], [9.944, 7.774, 8.001], [9.986, 10.169, 10.497], [0.333, 2.992, 12.079], [5.924, 9.937, 6.899], [8.842, 2.826, 8.146], [8.311, 8.446, 9.841], [4.935, 7.755, 5.836], [0.576, 4.932, 6.935], [10.242, 9.147, 5.806], [0.443, 7.119, 10.012], [8.449, 10.028, 9.866], [5.73, 2.709, 9.507], [5.98, 1.523, 8.44], [8.568, 6.218, 10.355], [6.111, 0.81, 11.663], [8.96, 3.87, 10.372], [0.259, 8.166, 12.275], [1.67, 0.915, 8.663], [10.326, 1.927, 6.176], [8.086, 10.448, 8.292], [1.953, 4.213, 10.119], [0.194, 9.912, 15.629], [4.392, 9.116, 19.224], [2.365, 9.386, 14.366], [0.989, 4.85, 23.249], [0.871, 10.385, 17.849], [7.995, 6.295, 21.719], [9.609, 1.07, 17.799], [8.001, 6.49, 19.387], [9.739, 7.795, 19.151], [7.551, 9.177, 15.205], [7.752, 7.16, 16.772], [6.238, 2.459, 21.243], [8.148, 5.266, 17.625], [0.983, 2.407, 23.187], [0.996, 3.787, 19.527], [2.738, 3.702, 22.826], [2.224, 3.591, 17.36], [6.239, 3.709, 22.83], [8.123, 9.025, 19.677], [4.492, 10.101, 23.246], [9.684, 2.62, 19.1], [9.736, 7.702, 21.228], [2.771, 7.81, 19.066], [7.872, 1.294, 19.551], [0.987, 9.028, 19.301], [4.653, 0.096, 17.869], [6.088, 7.879, 15.736], [6.242, 10.429, 21.433], [7.995, 10.107, 23.244], [6.084, 2.927, 18.998], [2.742, 5.173, 21.434], [6.158, 4.686, 17.677], [6.288, 8.108, 19.191], [9.739, 10.428, 21.422], [4.078, 7.316, 15.136], [2.737, 2.452, 21.238], [1.004, 6.525, 19.607], [4.493, 1.044, 21.724], [9.742, 8.956, 22.812], [0.99, 1.041, 21.711], [9.731, 2.456, 21.232], [4.69, 9.604, 16.116], [2.912, 6.128, 17.85], [4.292, 3.932, 19.095], [7.991, 2.414, 23.195], [4.493, 6.292, 21.722], [9.849, 4.023, 17.559], [2.744, 8.954, 22.816], [6.253, 7.707, 21.237], [2.746, 7.701, 21.233], [2.744, 10.425, 21.425], [4.486, 4.853, 23.254], [0.317, 0.066, 12.976], [4.593, 6.602, 19.689], [0.992, 7.659, 23.182], [4.565, 1.402, 19.518], [1.07, 5.154, 18.065], [9.171, 8.346, 15.77], [8.002, 7.663, 23.194], [6.242, 5.18, 21.44], [6.576, 9.841, 17.957], [7.99, 1.048, 21.717], [0.992, 6.287, 21.715], [2.676, 2.559, 19.092], [4.485, 2.41, 23.2], [7.952, 3.762, 19.125], [4.498, 7.66, 23.192], [7.992, 4.858, 23.251], [9.741, 5.174, 21.43], [0.997, 1.242, 19.497], [6.248, 8.957, 22.822], [9.738, 3.703, 22.822], [0.993, 10.101, 23.237], [2.724, 0.96, 17.61], [3.21, 2.616, 15.737], [-0.12, 4.359, 14.916], [5.645, 1.891, 17.172], [8.377, 4.716, 15.397], [8.231, 10.388, 18.476], [4.634, 5.566, 18.22], [3.219, 8.751, 15.711], [1.593, 2.651, 13.255], [3.304, 6.824, 13.373], [5.412, 7.171, 17.526], [5.85, 1.343, 15.03], [9.219, 6.9, 14.378], [1.632, 1.445, 14.569], [10.116, 6.574, 17.443], [1.808, 4.061, 14.345], [2.376, 8.832, 17.252], [9.486, 9.184, 17.67]]}, "run_times": ["melt and quench of 2 cells with the learned potential PET-MAD, 64 runs (162 atoms): 2,296 to 6,358 s each on 4 vCPUs (AMD EPYC, Intel Xeon).", "r²SCAN relaxation, 126 runs (162 atoms): 115 to 1,462 s each on 16 vCPUs (AMD EPYC, Intel Xeon).", "HSE06 single point, 4 runs (162 atoms): 617 to 666 s each on 16 vCPUs (AMD EPYC)."]}